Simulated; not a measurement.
{"formula": "Gd3GaN", "space_group": "Pm-3m", "property": "electric field gradients and quadrupole couplings", "method": {"name": "r²SCAN", "program": "dft", "known_error": "In our tests on 74 crystals, none a known magnet or with a U, 83 quadrupole couplings lay typically 10% from the measured ones, but small ones can be far off, and in four salts with nearly degenerate d orbitals Fe's Mössbauer splittings were mostly 1.6 to 3 times too large."}, "notes": ["The gradients are for atoms at rest. Vzz is the tensor's principal value of largest size. A coupling is the size of eQVzz/h, for the isotope's tabulated quadrupole moment Q (Stone, IAEA, INDC(NDS)-0833, 2021).", "Spin–orbit coupling is left out, which can move the gradients at and beside Gd. In our tests it moved some heavy elements' by next to nothing, and Bi's in Bi₂Se₃ by over half.", "The gradient at Gd is less sure than the known error says: in our tests on three metals, Gd's was 0.4 to 1.6 times the measured one.", "The gradients are those of the magnetic state, whose order, uneven filling of the orbitals or slight distortion can give a site a gradient or an asymmetry that the structure's symmetry forbids. Where it makes a site's atoms differ, the largest is given. An NQR line leaves out the hyperfine field of that order, which would split it.", "The remaining notes are on the crystal's structure and ground state.", "r²SCAN can choose the wrong magnetic order in a metal."], "caution": "The crystal's structure or ground state is in some doubt; see the notes after the results.", "values": {"sites": {"Gd": {"Vzz_1e21_V_per_m2": -34.2, "asymmetry": 0.0, "Vzz_axis": "along ⟨100⟩ (towards a neighbouring N)", "isotope": "155Gd", "quadrupole_coupling_size_MHz": 1050, "highest_NQR_line_MHz": 525}, "Ga": {"Vzz_1e21_V_per_m2": 0.0}, "N": {"Vzz_1e21_V_per_m2": 0.0}}}, "structure": {"cell": {"a": 4.803}, "sites": [["Gd", "3c", 0, 0.5, 0.5], ["Ga", "1a", 0, 0, 0], ["N", "1b", 0.5, 0.5, 0.5]], "relaxed_in": "r²SCAN", "starting_structure": "a calculated one, made by putting other elements into a structure from the Materials Project or the Crystallography Open Database and relaxing it with the learned potential PET-OMat"}, "ground_state": {"method": "r²SCAN", "program": "dft", "energy_above_hull_meV_per_atom": 0, "magnetic_order": "ferromagnetic", "kind_of_order_is_decided_in_this_method": false}, "notes_on_the_results": {"notes": ["Among the atoms of Gd, Vzz lies along 3 different directions.", "The remaining notes are on the crystal's structure and ground state.", "The magnetic order is undecided, since the lowest states are too close to rank with confidence."]}, "run_times": {"this_property": ["r²SCAN single point with electric field gradients, 2 runs (5 atoms, spin-polarised): 27 s (13×13×13 k-mesh) and 42 s (3,456 k-points) on 4 vCPUs (AMD EPYC)."]}}